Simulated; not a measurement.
{"formula": "NiPa2O6", "space_group": "Pnnm", "property": "altermagnetism and spin splitting", "method": {"name": "r²SCAN+U (U = 2.4 eV on Ni)", "program": "dft", "known_error": "Its classing of a given order agreed with a second analysis for all 137 antiferromagnets in our tests, so it is as sure as the calculated order and structure."}, "notes": ["These values belong to the calculated collinear order, which may well not be the real one, and another order would have others.", "In the calculated order, spins are opposed in all of the Ni–Ni pairs at 5.39 Å and in none at 5.47 Å. The real crystal's pattern can be another.", "The values leave out spin–orbit coupling.", "The remaining notes are on the crystal's structure and ground state.", "Few compounds of Pa have been made, so a missing competing phase is likelier than usual.", "In our tests on oxides of divalent Mn or Ni, the gap in r²SCAN with a U was mostly too narrow, by up to 1.8 eV.", "With spin–orbit coupling a gap in r²SCAN+U is usually too narrow, so it needn't be nearer the real one than the gap without.", "r²SCAN+U can choose the wrong magnetic order, or give one to a crystal that really has none."], "caution": "Some of these results are doubtful; see the notes after them.", "structure": {"cell": {"a": 5.391, "b": 5.474, "c": 9.049}, "sites": [["Ni", "2a", 0, 0, 0], ["Pa", "4f", 0, 0.5, 0.1941], ["O", "4g", 0.1763, 0.3347, 0], ["O", "8h", 0.2172, 0.8402, 0.1675]], "relaxed_in": "r²SCAN+U (U = 2.4 eV on Ni)", "starting_structure": "a calculated one from the Alexandria database"}, "values": {"is_altermagnet": false, "largest_spin_moment_within_a_sphere_μB": 1.69, "best_other_order_less_best_altermagnet_meV_per_magnetic_atom": -0.4}, "ground_state": {"method": "r²SCAN+U", "program": "dft", "energy_above_hull_meV_per_atom": 84, "magnetic_order": "antiferromagnetic"}, "notes_on_the_results": {"notes": ["It isn't an altermagnet, since a translation takes one spin's atoms to the other's, which makes the two spins' bands the same at every k-point. Of the orders that were searched, the best altermagnet lies within 0.5 meV per Ni of it, which is too close to rank. That compares the best order of each sort on the structure and k-points of the search's rougher runs, and so leaves out what each gains by relaxing.", "The remaining notes are on the crystal's structure and ground state.", "The ground state's band edges weren't searched for again with spin–orbit coupling, so its gap with that may be too wide."]}}